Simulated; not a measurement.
{"formula": "Na5PuO5", "space_group": "C2/m", "property": "relaxed structure and formation energy", "method": {"name": "r²SCAN", "program": "dft", "known_error": "On compounds of Pa to Cm in our tests, with or without rVV10, it missed over 50 measured formation enthalpies by 0.07 to 0.08 eV per atom and 147 volumes by 2.2% on average."}, "notes": ["A learned potential took the relaxation's first steps, and DFT finished it. No distortion of lower symmetry was looked for, except any that an order of spins or orbitals brings, so the crystal may be unstable against one.", "The values with spin–orbit coupling rest on a further run, with no atom moved and the spins started along c. All the others leave it out. With Pa to Cm we haven't tested the coupling's effect on the formation energy against measurement, and it can differ much between functionals and between programs.", "The hull is built from a list of measured and predicted phases of these elements, in the same method. Most of those were relaxed by a learned potential and then loosely by DFT, which in a few left the potential's cell as it was.", "In our tests the cohesive energies of Th to Cm missed by up to 1 eV per atom.", "The density takes Pu's mass number as 244.", "A label such as Na1 counts that element's sites, in the structure's order.", "The formation energy is relative to bcc Na, distorted δ-Pu (not its usual form, antiferromagnetic in r²SCAN, unlike the real metal) and O₂ molecules.", "Our list of phases has no other structure of this formula, so none was compared.", "A partly filled 5f shell has several states in r²SCAN, and a calculation can end in one that is up to 0.1 eV per atom above the lowest, with another gap and another ranking of the magnetic orders.", "The moments on plutonium are the spins alone, without the orbital moment, which opposes the spin and is usually as large or larger. The real moments on plutonium, and their order, may be quite different, or they may vanish.", "Plutonium has no stable isotope, so this crystal is radioactive.", "Its gap is called direct or indirect in the zone of the magnetic cell, which is twice as large as the crystal's primitive cell and folds its bands. r²SCAN puts the filled 5f levels of plutonium too high and the empty ones too low, so the real gap may be much wider than r²SCAN's, as it was by 1.5 to 2 eV in our tests of three dioxides.", "With spin–orbit coupling a gap in r²SCAN is usually too narrow, so it needn't be nearer the real one than the gap without.", "r²SCAN can choose the wrong magnetic order, or give one to a crystal that really has none."], "structure": {"cell": {"a": 10.881, "b": 4.585, "c": 6.536, "beta": 108.75}, "sites": [["Na", "2a", 0, 0, 0], ["Na", "4i", 0.301, 0, 0.1709], ["Na", "4i", 0.321, 0, 0.6437], ["Pu", "2c", 0, 0, 0.5], ["O", "2d", 0, 0.5, 0.5], ["O", "4i", 0.1384, 0, 0.3384], ["O", "4i", 0.1501, 0, 0.8044]], "relaxed_in": "r²SCAN", "before_relaxation": {"source": "a calculated one from the Open Quantum Materials Database", "space_group": "C2/m", "cell": {"a": 10.866, "b": 4.61, "c": 6.512, "beta": 108.68}, "sites": [["Na", "2a", 0, 0, 0], ["Na", "4i", 0.3031, 0, 0.1704], ["Na", "4i", 0.3215, 0, 0.6476], ["Pu", "2c", 0, 0, 0.5], ["O", "2d", 0, 0.5, 0.5], ["O", "4i", 0.1402, 0, 0.337], ["O", "4i", 0.1515, 0, 0.8096]]}}, "values": {"formation_energy_eV_per_atom": -2.154, "energy_above_hull_meV_per_atom": 0, "cohesive_energy_eV_per_atom": 4.23, "band_gap_eV": 1.37, "gap_is_direct": false, "least_direct_gap_eV": 1.39, "density_g_per_cm3": 4.72, "volume_Å3_per_atom": 14.03, "magnetic_order": "antiferromagnetic", "kind_of_order_is_decided_in_this_method": true, "net_moment_μB_per_formula_unit": 0.0, "formation_energy_with_spin_orbit_eV_per_atom": -2.184, "band_gap_with_spin_orbit_eV": 1.26, "dimensions_of_bonding": 3, "is_polar": false, "nearest_neighbours_Å": {"Pu–O": 2.1, "Na–O": 2.24}, "neighbours": {"Na1": "4 O (2 at 2.24 and 2 at 2.38 Å) [NaO₄ square, angles 80 to 100°]", "Na2": "5 O at 2.35 to 2.51 Å [NaO₅ square pyramid]", "Na3": "5 O at 2.32 to 2.42 Å [distorted NaO₅ square pyramid]", "Pu": "6 O (2 at 2.10, 2 at 2.13 and 2 at 2.29 Å) [PuO₆ octahedron]", "O1": "2 Pu at 2.29 Å and 4 Na (2 at 2.42 and 2 at 2.51 Å)", "O2 and O3": "1 Pu at 2.10 to 2.13 Å and 5 Na at 2.24 to 2.43 Å"}, "shortest_distances_of_other_pairs_Å": {"Na–Na": 3.03, "Na–Pu": 3.27}, "lowest_mixture_of_other_formulas": [{"formula": "Na3PuO4", "space_group": "Fmmm", "share_of_atoms": 0.727, "formation_energy_eV_per_atom": -2.416}, {"formula": "Na2O", "space_group": "Fm-3m", "share_of_atoms": 0.273, "formation_energy_eV_per_atom": -1.356, "structure_is_from": "the Materials Project"}], "energy_above_that_mixture_meV_per_atom": -27}, "notes_on_the_results": {"notes": ["Through its 4 O, Na1 shares edges with 2 Na and 2 Pu, and corners with 12 Na (Na–O–Na 96 to 174°). Through its 5 O, Na2 shares edges with 6 Na and 2 Pu, and corners with 7 Na (Na–O–Na 93 to 180°) and 2 Pu. Through its 5 O, Na3 shares edges with 5 Na and 3 Pu, and corners with 9 Na (Na–O–Na 93 to 180°). Through its 6 O, Pu shares edges with 12 Na, and corners with 4 Na and 2 Pu (Pu–O–Pu 180°).", "The relaxed crystal is itself among the listed phases, one from OQMD."]}, "run_times": {"relaxation_and_ground_state": ["The learned potential PET-OMat, first guess at the structure, which DFT may not use (11 atoms): 7 s on 4 vCPUs (AMD EPYC).", "r²SCAN single point, 11 runs: from 8 s (11 atoms, 36 k-points, light settings) to 1.8 min (22 atoms, 18 k-points, spin-polarised, light settings) on 4 vCPUs (Intel Xeon), summing to 9.4 min.", "r²SCAN single point, 10 runs (spin-polarised): from 14 s (22 atoms, 18 k-points, light settings) to 2.3 min (22 atoms, 144 k-points) on 16 vCPUs, summing to 5.5 min.", "r²SCAN relaxation (11 atoms, 60 k-points, spin-polarised, 7 steps): 27 s on 16 vCPUs (AMD EPYC).", "r²SCAN single point with band energies, 3 runs (22 atoms, spin-polarised): from 30 s (18 k-points, bands at 13 k-points) to 2.8 min (144 k-points, bands at 29 k-points) on 16 vCPUs, summing to 5.8 min.", "r²SCAN+SOC single point with band energies, 2 runs (22 atoms, 18 k-points): 2.5 min (bands at 13 k-points) and 17 min (with a search for the band edges over many further k-points) on 16 vCPUs.", "Together these used 9.1 vCPU-hours."]}}